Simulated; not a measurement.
{"formula": "PrMn2Ge2", "space_group": "I4/mmm", "property": "phonon-limited electrical resistivity", "method": {"name": "An attempt at harmonic phonons and their coupling to each spin's electrons by linear response in PBEsol, without spin–orbit coupling, and then at the Boltzmann equation with the spins held as they came out, whose result our own script scales to the converged plasma energies", "program": "our DFT code"}, "notes": ["Magnons and disorder of the spins are left out. They add to the resistivity and mix the two spins' currents, the more so the nearer the ordering temperature is, which isn't calculated here. The 4f electrons of Pr are held in the core, so their moments neither scatter the carriers here nor count in telling which spin is the majority.", "These numbers are for spins that are held in order, which can itself make directions differ. If the real crystal orders only below 300 K, or not at all, then at 300 K its current isn't polarised, and any disordered moments may scatter more than the phonons do.", "It's in PBEsol since we don't run r²SCAN's linear response on magnets.", "The remaining notes are on the crystal's structure and ground state.", "Pr is calculated as trivalent, with its 4f electrons held in the core, so their moment and levels are left out. Its PAW file is pslibrary's, regenerated with an added f projector that was set by agreement with VASP.", "r²SCAN can give a metal moments that are too large, or that the real one lacks, and can choose the wrong order.", "r²SCAN's large moments on Mn made several metals' volumes over 5% too large in our tests."], "caution": "Some of these results are doubtful; see the notes after them.", "structure": {"cell": {"a": 4.193, "c": 10.96}, "sites": [["Pr", "2a", 0, 0, 0], ["Mn", "4d", 0, 0.5, 0.25], ["Ge", "4e", 0, 0, 0.3812]], "relaxed_in": "r²SCAN", "starting_structure": "a calculated one from the Materials Project"}, "values": {"resistivity_300K_microohm_cm": null}, "ground_state": {"method": "r²SCAN", "program": "our DFT code", "energy_above_hull_meV_per_atom": 0, "magnetic_order_without_4f_moments": "antiferromagnetic"}, "notes_on_the_results": {"notes": ["No value is given. It is a semimetal or a poor metal, with a plasma energy of 1.49 eV and 0.88 states per eV per atom in PBEsol for both spins together, whose few or slow carriers depend too much on the functional and the mesh.", "The run's numbers follow all the same. They may be far off.", "Our DFT code relaxed the crystal again in PBEsol, starting from the ground state's magnetic order, where its volume is 8.7% smaller. The moments within its atoms' spheres are 27% below the ground state's. Linear response gave its harmonic phonons and their coupling to each spin's electrons, on a mesh that stands for a supercell 12 Å wide.", "With the spins held as they came out, the Boltzmann equation gives a perfect crystal 214 μΩ cm from phonons at 300 K, as the inverse of its mean conductivity. It is 203 in the plane of a and b, and 240 along c. The mean free path, weighted by the current, is 1.50 nm. That is so short that a real crystal's resistivity would begin to saturate.", "Carriers, in PBEsol: those of each spin have a plasma energy of 1.05 eV and 0.44 states per eV per atom, with λ = 0.51 and λ_tr = 0.53. λ_tr counts each collision by how much it turns the current.", "The two spins conduct alike along every direction, so the current isn't polarised.", "By Drude's formula, the resistivity is scaled from the plasma energies on the Fermi surface's mesh to the converged ones. On half as many points along each axis of that mesh, it differs by up to 27%. For a spin that carries much of the current, the density of states on the mesh for the Fermi surface is 11% above the converged one, so λ is probably about as much too high. The phonons' own mesh wasn't refined. The phonons were calculated directly at none of the wavevectors that would double the magnetic cell, so an instability there could be missed.", "The remaining notes are on the crystal's structure and ground state.", "In its magnetic order, a distortion shifts atoms by up to 0.03 Å, which is averaged out in the structure that is given."], "on_the_method": {"known_error": "It leaves out magnons and disorder of the spins, and in our tests it gave 0.24 to 0.79 times the measured resistivities of seven magnets that are ordered at 300 K, and Fe's current a polarisation of 21%, against 77% measured in a film (arXiv:2412.20531), but no crystal in those tests has 4f moments. Those runs had passed the checks that this one failed."}}, "run_times": {"this_property": ["Our DFT code, PBEsol single point (20 atoms, 32 k-points, spin-polarised): 16 s on 4 vCPUs (AMD EPYC).", "Our DFT code, PBEsol single point (20 atoms, 288 k-points, spin-polarised): 20 s on 16 vCPUs (AMD EPYC).", "Our DFT code, PBEsol relaxation (20 atoms, 98 k-points, spin-polarised, 6 steps): 72 s on 16 vCPUs (AMD EPYC).", "Our DFT code, PBEsol DFPT electron–phonon coupling with its ground state and Boltzmann resistivity (20 atoms, 243 k-points, 9-point q-mesh, 4,608-point fine k- and q-mesh, spin-polarised): 13 h on 60 vCPUs (Intel Xeon).", "Together these used 782 vCPU-hours."]}}